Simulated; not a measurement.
{"material": "amorphous SiO₂/largely crystalline HfO₂ with an oxide layer of 50% Rb and 50% Tb", "family": "dipole layers between amorphous silica and largely crystalline hafnia", "design": {"dopant": "Rb", "codopant": "Tb", "share": 50}, "added_cations_1e14_per_cm2": {"Rb": 3.63, "Tb": 3.63}, "method": "Learned potentials made this structure. NEP89 quenched the two films, and PET-MAD relaxed them, and then, with every mass set to 25 u, melted the middle of the stack at 5000 K, held it at 3200 K for 4.5 ps, cooled it to 1400 K in 9 ps and then to 100 K, and relaxed it. r²SCAN in our DFT code at 500 eV (PAW, Γ point, dipole correction) then relaxed it for up to 12 steps, towards 0.12 eV/Å. Atoms tagged 0 stayed where the potentials put them, and those tagged 2 moved as one body. The undoped stacks' and crystalline oxides' values were calculated beforehand in our DFT code, with the same PAW files. A threshold shift is the vacuum step of a blank, which is the same stack with a layer of HfO₂, less this stack's. The learned potential is poor for open 4f shells, so it melted Y in place of Tb, and only the DFT relaxation tells the two apart. There Tb is trivalent, with its 4f electrons held in the core, so their levels are left out of the gap.", "check_against_measurements": "This method missed its check: for six elements, differences between mean shifts were 0.32 V off, where 0.25 was allowed and predicting no change gives 0.44. That supports a large change's direction, and not its size. The other quantities are unchecked. No measured shift was compared for Rb. No measured shift was compared for Tb.", "limits": "There is no silicon channel, gate metal or fixed charge, and the layer was put at the interface by hand. The potentials have no explicit long-range electrostatics. PET-MAD's energies favour large dipoles more than r²SCAN's do, so it probably exaggerates differences between layers. The slab's free faces can set its gap. The melt's height is fixed by an assumed volume for each oxide, which the added thickness mostly repeats.", "note": "This is one small glass. Its step scatters from glass to glass by 0.6 to 1.2 V, depending on the layer, so only the mean of many is a prediction. A state's shares are as our DFT code divides it among the atoms, and another division would give other shares.", "caution": "Some of these results are doubtful; see the notes after them.", "zero_of_the_shifts": "The blank only adds HfO₂ to HfO₂, which should shift nothing, yet its vacuum step lies 0.26 ± 0.05 V from that of the stack with no layer, for an unknown cause. So the zero of these shifts is unsure by about that much, and those from the blank were mostly more negative than the measured ones.", "threshold_shift_of_all_cells_V": {"mean": -1.155, "standard_error": 0.095, "cells": 125, "mean_from_the_stack_with_no_layer": -0.887}, "r2SCAN": {"vacuum_step_hafnia_less_silica_eV": -0.143, "slab_gap_eV": 4.238, "highest_filled_state_shares": {"Si": 0.0, "O": 0.95, "Hf": 0.03, "Tb": 0.01, "Rb": 0.01}, "lowest_empty_state_shares": {"Si": 0.17, "O": 0.66, "Hf": 0.03, "Tb": 0.05, "Rb": 0.09}, "threshold_shift_V": -1.253, "largest_force_left_eV_per_angstrom": 0.066, "dopants": {"Rb": {"effective_coordination_number": 5.39, "oxygen_bond_angstrom": 2.915, "share_of_its_oxygens_on_Si": 0.62, "share_of_its_oxygens_on_Hf": 0.38}, "Tb": {"effective_coordination_number": 5.44, "oxygen_bond_angstrom": 2.292, "share_of_its_oxygens_on_Si": 0.41, "share_of_its_oxygens_on_Hf": 0.53}}, "Si_O_Si_bridges": 45, "oxygens_on_one_Si": 6, "O_O_bonds": 0}, "structure_from_the_learned_potentials": {"cell_angstrom": [10.5, 10.5, 29.0], "elements": "Si O O Si O O O O O O O O O O Si O O O O Si O Si O Si O O O Si O O Si O Si Si O O O O O Si O O Si Si Si Si Si O O O O O O Si Si O O O Si Si Si Si O O O O O O Si Si O O O O Hf O O Hf Hf O O Hf O O O O O Hf Hf O O Hf Hf O O Hf O O O O O Hf O O O Hf Hf Hf O O Hf O O O Hf O O O O O O O O Hf O Hf Hf Hf Hf O O O O O O O O Hf Hf Hf Hf O O O Tb Rb O O O O Tb O O Rb O Rb Rb Tb O Tb", "tags": "1001111100110100100000001010110110011001000101000001100100111100111110012212212222211111122211212111212122211212122211221122112121112212122211111111111111111111", "positions_angstrom": [[5.685, 5.199, 9.723], [6.033, 1.217, 6.168], [3.886, 8.082, 8.484], [4.055, 5.224, 11.384], [10.253, 9.391, 12.122], [9.3, 4.457, 11.619], [10.111, 0.36, 9.715], [7.257, 5.014, 10.005], [4.447, 2.524, 7.894], [1.002, 2.716, 5.131], [1.135, 3.511, 11.159], [7.271, 2.807, 11.351], [8.086, 0.843, 7.854], [1.504, 7.859, 9.658], [3.244, 1.565, 8.424], [6.092, 9.52, 7.7], [2.719, 5.825, 10.732], [9.304, 9.105, 7.903], [6.905, 5.936, 5.896], [1.547, 9.244, 5.735], [5.449, 5.414, 8.147], [9.769, 4.477, 8.364], [0.288, 3.91, 7.263], [2.596, 6.413, 5.858], [6.666, 0.489, 12.146], [10.462, 9.365, 5.456], [7.826, 9.843, 10.053], [6.982, 0.121, 6.87], [3.871, 4.877, 12.964], [4.674, 4.065, 10.384], [2.14, 1.703, 5.746], [1.304, 0.847, 11.599], [6.625, 9.635, 11.194], [4.805, 9.402, 8.671], [7.857, 9.764, 5.802], [8.982, 3.328, 9.226], [0.59, 6.338, 11.754], [8.753, 5.523, 7.674], [1.642, 5.239, 5.26], [2.105, 2.215, 11.278], [5.622, 3.816, 5.995], [9.032, 7.354, 5.839], [8.516, 5.862, 6.11], [7.702, 1.678, 12.463], [4.952, 2.414, 6.344], [10.286, 0.272, 11.344], [9.152, 8.893, 6.267], [4.192, 6.049, 5.838], [2.104, 0.169, 5.194], [2.278, 7.878, 5.153], [9.487, 4.816, 5.248], [2.867, 1.974, 9.906], [2.564, 8.191, 12.111], [5.515, 5.344, 6.511], [2.284, 7.912, 8.235], [5.288, 9.588, 10.216], [2.138, 6.531, 7.413], [2.01, 1.713, 7.382], [8.831, 10.326, 8.89], [1.876, 7.186, 11.11], [0.298, 4.887, 11.064], [8.196, 3.828, 10.57], [3.814, 0.082, 8.262], [1.738, 9.137, 7.338], [0.109, 5.277, 9.493], [9.293, 1.382, 12.038], [5.215, 6.304, 10.882], [3.053, 2.489, 12.547], [2.894, 3.674, 13.678], [0.465, 4.179, 5.673], [3.65, 2.209, 5.396], [1.357, 4.244, 13.814], [7.291, 10.148, 23.803], [2.043, 3.137, 23.82], [7.55, 8.405, 19.662], [2.043, 10.142, 23.808], [4.486, 6.634, 23.869], [2.348, 8.376, 19.792], [5.915, 3.138, 22.328], [9.73, 3.141, 23.866], [7.29, 3.145, 23.796], [0.67, 10.143, 22.336], [9.732, 6.644, 23.86], [8.976, 4.51, 18.674], [8.557, 6.66, 19.843], [8.658, 10.112, 19.965], [3.39, 6.594, 16.608], [4.815, 6.815, 18.143], [7.223, 5.032, 19.63], [2.043, 6.644, 23.818], [4.486, 3.132, 23.864], [0.672, 3.144, 22.345], [2.317, 4.827, 19.838], [6.63, 3.134, 20.124], [10.055, 4.892, 22.051], [4.923, 10.201, 18.567], [2.079, 8.39, 21.856], [0.931, 10.011, 20.096], [6.054, 5.276, 17.989], [3.483, 3.248, 19.743], [7.327, 8.392, 21.851], [10.106, 6.586, 18.491], [10.054, 8.394, 22.045], [0.916, 6.585, 20.258], [2.082, 4.895, 21.863], [8.585, 8.393, 23.433], [3.335, 1.385, 23.441], [7.461, 1.285, 19.66], [3.604, 8.689, 18.073], [7.329, 4.9, 21.847], [2.541, 1.498, 19.699], [4.486, 10.135, 23.867], [6.064, 6.726, 20.181], [9.732, 10.143, 23.859], [8.582, 1.392, 23.43], [7.326, 1.393, 21.844], [3.642, 1.111, 17.904], [6.132, 8.422, 18.109], [10.054, 1.396, 22.046], [4.799, 1.386, 22.045], [3.495, 10.189, 20.09], [3.005, 9.886, 15.278], [4.804, 4.889, 22.054], [3.335, 8.384, 23.442], [3.449, 6.539, 19.602], [2.203, 8.493, 16.475], [8.582, 4.892, 23.433], [10.202, 10.223, 18.514], [5.916, 10.138, 22.334], [1.257, 4.877, 18.124], [1.152, 7.978, 18.229], [1.361, 7.647, 14.896], [2.079, 1.397, 21.857], [4.802, 8.386, 22.051], [9.121, 1.58, 18.461], [7.292, 6.644, 23.812], [1.143, 1.492, 18.25], [0.673, 6.643, 22.342], [5.921, 6.639, 22.339], [3.338, 4.886, 23.447], [10.405, 3.187, 18.226], [6.424, 0.933, 18.039], [6.146, 10.132, 20.228], [0.26, 3.149, 16.214], [1.518, 9.499, 13.538], [4.846, 7.73, 13.705], [10.082, 6.18, 16.562], [0.716, 9.968, 16.722], [9.098, 8.458, 18.155], [0.843, 1.022, 14.32], [1.424, 5.404, 15.862], [0.869, 3.199, 20.173], [7.9, 2.236, 13.944], [5.938, 2.965, 16.269], [3.298, 3.193, 15.147], [8.797, 7.364, 10.567], [8.921, 8.274, 15.263], [10.141, 2.672, 14.144], [6.865, 8.408, 12.122], [2.096, 1.304, 16.163]]}, "structure_after_r2SCAN": {"cell_angstrom": [10.5, 10.5, 29.0], "elements": "Si O O Si O O O O O O O O O O Si O O O O Si O Si O Si O O O Si O O Si O Si Si O O O O O Si O O Si Si Si Si Si O O O O O O Si Si O O O Si Si Si Si O O O O O O Si Si O O O O Hf O O Hf Hf O O Hf O O O O O Hf Hf O O Hf Hf O O Hf O O O O O Hf O O O Hf Hf Hf O O Hf O O O Hf O O O O O O O O Hf O Hf Hf Hf Hf O O O O O O O O Hf Hf Hf Hf O O O Tb Rb O O O O Tb O O Rb O Rb Rb Tb O Tb", "tags": "1001111100110100100000001010110110011001000101000001100100111100111110012212212222211111122211212111212122211212122211221122112121112212122211111111111111111111", "positions_angstrom": [[5.699, 5.206, 9.719], [6.033, 1.217, 6.168], [3.886, 8.082, 8.484], [4.04, 5.244, 11.325], [10.232, 9.376, 12.05], [9.286, 4.409, 11.621], [10.104, 0.376, 9.676], [7.267, 5.029, 10.011], [4.447, 2.524, 7.894], [1.002, 2.716, 5.131], [1.083, 3.458, 11.075], [7.236, 2.758, 11.241], [8.086, 0.843, 7.854], [1.476, 7.854, 9.637], [3.244, 1.565, 8.424], [6.092, 9.52, 7.7], [2.69, 5.793, 10.655], [9.304, 9.105, 7.903], [6.905, 5.936, 5.896], [1.547, 9.244, 5.735], [5.449, 5.414, 8.147], [9.769, 4.477, 8.364], [0.288, 3.91, 7.263], [2.596, 6.413, 5.858], [6.633, 0.463, 12.128], [10.462, 9.365, 5.456], [7.822, 9.833, 10.046], [6.982, 0.121, 6.87], [3.848, 4.919, 12.902], [4.698, 4.069, 10.374], [2.14, 1.703, 5.746], [1.297, 0.821, 11.53], [6.617, 9.612, 11.184], [4.805, 9.402, 8.671], [7.857, 9.764, 5.802], [8.97, 3.321, 9.195], [0.584, 6.323, 11.732], [8.753, 5.523, 7.674], [1.642, 5.239, 5.26], [2.083, 2.201, 11.248], [5.622, 3.816, 5.995], [9.032, 7.354, 5.839], [8.516, 5.862, 6.11], [7.655, 1.672, 12.398], [4.952, 2.414, 6.344], [10.263, 0.271, 11.302], [9.152, 8.893, 6.267], [4.192, 6.049, 5.838], [2.104, 0.169, 5.194], [2.278, 7.878, 5.153], [9.487, 4.816, 5.248], [2.892, 1.97, 9.905], [2.597, 8.155, 12.047], [5.515, 5.344, 6.511], [2.284, 7.912, 8.235], [5.284, 9.574, 10.21], [2.138, 6.531, 7.413], [2.01, 1.713, 7.382], [8.822, 10.323, 8.886], [1.866, 7.159, 11.075], [0.286, 4.861, 11.07], [8.186, 3.81, 10.541], [3.814, 0.082, 8.262], [1.738, 9.137, 7.338], [0.083, 5.275, 9.502], [9.242, 1.355, 11.978], [5.189, 6.334, 10.827], [3.03, 2.522, 12.503], [2.835, 3.743, 13.59], [0.465, 4.179, 5.673], [3.65, 2.209, 5.396], [1.305, 4.322, 13.63], [7.203, 10.253, 23.6], [1.955, 3.242, 23.617], [7.487, 8.518, 19.464], [1.955, 10.247, 23.605], [4.398, 6.739, 23.666], [2.268, 8.468, 19.608], [5.827, 3.242, 22.126], [9.642, 3.246, 23.663], [7.202, 3.25, 23.593], [0.582, 10.248, 22.133], [9.644, 6.75, 23.657], [8.899, 4.627, 18.472], [8.475, 6.768, 19.648], [8.588, 10.232, 19.766], [3.342, 6.682, 16.443], [4.772, 6.918, 17.99], [7.153, 5.137, 19.428], [1.955, 6.75, 23.616], [4.398, 3.237, 23.661], [0.584, 3.249, 22.142], [2.232, 4.939, 19.649], [6.552, 3.243, 19.905], [9.968, 4.997, 21.848], [4.852, 10.3, 18.379], [1.991, 8.495, 21.653], [0.853, 10.106, 19.89], [6.016, 5.398, 17.764], [3.388, 3.355, 19.54], [7.239, 8.497, 21.648], [10.018, 6.686, 18.292], [9.966, 8.498, 21.842], [0.83, 6.691, 20.056], [1.994, 5.0, 21.66], [8.497, 8.498, 23.23], [3.247, 1.49, 23.238], [7.374, 1.397, 19.457], [3.54, 8.777, 17.908], [7.241, 5.005, 21.644], [2.467, 1.592, 19.521], [4.398, 10.24, 23.664], [5.976, 6.832, 19.959], [9.644, 10.248, 23.656], [8.494, 1.497, 23.227], [7.238, 1.498, 21.642], [3.563, 1.208, 17.733], [6.07, 8.532, 17.91], [9.966, 1.501, 21.843], [4.711, 1.491, 21.842], [3.425, 10.286, 19.908], [2.983, 9.979, 15.147], [4.716, 4.994, 21.851], [3.247, 8.489, 23.239], [3.369, 6.631, 19.42], [2.155, 8.583, 16.334], [8.494, 4.997, 23.23], [10.117, 10.348, 18.328], [5.829, 10.243, 22.131], [1.164, 4.996, 17.937], [1.089, 8.058, 18.03], [1.346, 7.724, 14.742], [1.991, 1.502, 21.654], [4.715, 8.491, 21.848], [9.032, 1.707, 18.268], [7.204, 6.749, 23.609], [1.05, 1.583, 18.082], [0.585, 6.748, 22.139], [5.833, 6.744, 22.136], [3.25, 4.991, 23.244], [10.328, 3.297, 18.067], [6.353, 1.023, 17.832], [6.075, 10.242, 20.025], [0.227, 3.247, 16.058], [1.549, 9.557, 13.433], [4.842, 7.686, 13.746], [9.994, 6.293, 16.359], [0.647, 10.057, 16.529], [9.029, 8.569, 17.97], [0.796, 1.119, 14.145], [1.379, 5.512, 15.705], [0.777, 3.315, 19.975], [7.829, 2.302, 13.846], [5.812, 3.084, 16.149], [3.19, 3.318, 15.079], [8.812, 7.361, 10.546], [8.873, 8.416, 15.054], [10.067, 2.774, 14.032], [6.863, 8.374, 12.097], [2.021, 1.407, 16.027]]}, "notes_on_the_results": {"known_limit": "Where our DFT code holds a lanthanide's 4f shell in the core, it uses pslibrary's PAW files with an added f projector. That projector was set by agreement with VASP, so a repeat in VASP isn't wholly independent. "}, "run_times": ["melt and quench of 2 cells with the learned potential PET-MAD, 64 runs (160 atoms): 2,003 to 4,885 s each on 4 vCPUs (AMD EPYC, Intel Xeon).", "r²SCAN relaxation in our DFT code, 125 runs (160 atoms): 117 to 984 s each on 16 vCPUs (AMD EPYC, Intel Xeon).", "HSE06 single point in our DFT code, 4 runs (160 atoms): 508 to 634 s each on 16 vCPUs (AMD EPYC)."]}